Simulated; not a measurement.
{"formula": "CdGeP2", "space_group": "I-42d", "property": "the electronic and static permittivities, Born charges and optical vibrations at Γ", "method": {"name": "the dielectric response, starting from the crystal as relaxed in r²SCAN+D3", "program": "our DFT code", "run_in": "r²SCAN+D3", "as_run": ["Our DFT code calculated the response to a field and the vibrations at Γ by perturbation theory in r²SCAN+D3, for the relaxed crystal. The k-mesh may be coarse for the vibrations. It wasn't refined further, since a small error in their forces would change the static permittivity by under 4%."], "by_quantity": ["birefringence: r²SCAN+D3, of the electrons alone, at long wavelengths; in size", "refractive index: r²SCAN+D3, of the electrons alone, at long wavelengths"], "in_general": "Perturbation theory gives the electronic permittivity and, except in most magnets, the Born charges. Where it can't take the ground state's functional, another stands in. Harmonic vibrations give the ions' part. Against measurements, r²SCAN's electronic permittivity was typically 5% off (HSE06's 2%), at worst 31% high or 66% low, and the top frequency 3%. Across 120 crystals, r²SCAN's static permittivity was typically 4% off below 20, and 21% above. Our DFT code gives the electrons' response and force constants. A repeat uses VASP. Our own scripts take slopes where runs give only forces or Berry phases, impose symmetry and sum rules, find the modes, and apply Gonze and Lee's formulas.", "caveats": ["In our tests r²SCAN's ε∞ was 7% above measurement in GaAs, but 29% in Cu₂O, whose band edge has d states."]}, "caution": "Some of these results are doubtful; see the notes after them.", "structure": {"cell": {"a": 5.732, "c": 10.769}, "sites": [["Cd", "4a", 0, 0, 0], ["Ge", "4b", 0, 0, 0.5], ["P", "8d", 0.2832, 0.25, 0.125]], "relaxed_in": "r²SCAN+D3", "starting_structure": "a measured one from the Crystallography Open Database"}, "values": {"electronic_permittivity": 10.72, "static_permittivity": 13.0, "refractive_index": 3.274, "birefringence": 0.018, "lowest_optical_vibration_at_Γ_in_cm⁻¹": 64, "highest_vibration_at_Γ_without_the_longitudinal_shift_in_cm⁻¹": 391, "highest_vibration_at_Γ_with_the_longitudinal_shift_in_cm⁻¹": 401}, "notes_on_the_results": {"notes": ["Our DFT code calculated the response to a field and the vibrations at Γ by perturbation theory in r²SCAN+D3, for the relaxed crystal. The k-mesh may be coarse for the vibrations. It wasn't refined further, since a small error in their forces would change the static permittivity by under 4%.", "Electronic permittivity ε∞, with the ions held: 10.68 in the plane of a and b and 10.80 along c, with a mean of 10.72. Well below the gap and above the vibrations, the mean gives a refractive index of 3.274, and the birefringence is 0.018, with the higher index for a field along c. In r²SCAN+D3, whose gaps are usually too narrow, the least direct gap is only 1.35 eV, so the index and the figures that follow from it may be too large. In our tests r²SCAN's ε∞ was 7% above measurement in GaAs, but 29% in Cu₂O, whose band edge has d states.", "Born charges in e, as means over directions: Cd +1.96 (principal values +1.68, +2.11 and +2.11), Ge +2.27, P −2.12 (principal values −2.33, −2.08 and −1.94).", "Static permittivity, with the ions free and the cell held: 13.0 in the plane of a and b and 12.9 along c, with a mean of 13.0. Of the 2.25 that the ions add to the mean, 0.65 comes from the vibration at 352 cm⁻¹ (kinetic energy 69% P and 29% Ge), 0.54 from that at 291 cm⁻¹ (82% P) and 0.31 from that at 289 cm⁻¹ (85% P and 14% Cd). The lowest vibration that adds 0.1 or more is at 121 cm⁻¹ (53% Ge, 31% Cd and 17% P), and adds 0.15. The polar vibrations' mean frequency, weighted by what each adds and taken over inverse squares, is 260 cm⁻¹. That leaves out those under 121 cm⁻¹, which together add only 0.03.", "Optical vibrations at Γ, without the longitudinal shift, in cm⁻¹: 64* (×2), 85, 90*, 121* (×2), 182* (×2), 225, 289* (×2), 291*, 301, 319, 352* (×2), 356, 371, 379* (×2), 391*. Those marked * are infrared-active. The lowest one's kinetic energy is 79% Cd and 15% P, and the highest one's 81% P and 19% Ge. With the field that a long polar wave brings, the highest frequency in any direction is 401 cm⁻¹."], "on_the_method": {"caveats": ["In r²SCAN+D3, whose gaps are usually too narrow, the least direct gap is only 1.35 eV, so the index and the figures that follow from it may be too large."]}}, "run_times": {"this_calculation": ["Our DFT code, r²SCAN+D3 DFPT Γ-point phonons, permittivity and Born charges with their ground state (8 atoms, 147 k-points, 256-point k-mesh for the field's response in a reduced basis): 2.6 min on 16 vCPUs (AMD EPYC).", "Our DFT code, r²SCAN+D3 DFPT permittivity and Born charges with their ground state (8 atoms, 600 k-points, 1,152-point non-uniform k-mesh for the field's response in a reduced basis): 5.6 min on 16 vCPUs (AMD EPYC).", "Together these used 2.2 vCPU-hours."]}}